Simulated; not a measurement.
{"formula": "Ni2Mo3O8", "space_group": "P6_3mc", "property": "a calculation that gave no result", "of": "a U for most anions' p and metals' d shells, and the gap", "method": {"name": "ACBN0, starting from the crystal as relaxed in r²SCAN+U (U = 2.4 eV on Ni and 2.7 eV on Mo)", "program": "Octopus 16.4", "in_general": "ACBN0 gives most anions' p shells and most metals' filled or filling d shells a U, from their Hartree–Fock energy, self-consistently in PBEsol without spin–orbit coupling. Its orbitals aren't orthogonalised, which can change gaps by 1 eV. A magnet starts from its ground state's order, and its orbitals' states aren't searched. On 67 crystals, four magnetic, our tests missed measured gaps by 0.5 eV on average, and by up to 2.4. Our own scripts read the gaps from them."}, "notes": ["Its times may leave out other runs that it had begun."], "structure": {"cell": {"a": 5.745, "c": 9.937}, "sites": [["Ni", "2b", "1/3", "2/3", 0], ["Ni", "2b", "1/3", "2/3", 0.438], ["Mo", "6c", 0.1455, 0.8545, 0.7007], ["O", "2a", 0, 0, 0.0584], ["O", "2b", "1/3", "2/3", 0.8027], ["O", "6c", 0.1691, 0.8309, 0.3165], ["O", "6c", 0.4886, 0.5114, 0.5843]], "relaxed_in": "r²SCAN+U (U = 2.4 eV on Ni and 2.7 eV on Mo)", "starting_structure": "a calculated one from the Materials Cloud three-dimensional crystals database, as copied in the data set Massive Atomic Diversity"}, "notes_on_the_results": {"notes": ["The calculation was stopped at our limit on time or memory, which doesn't show that ACBN0 fails here."]}, "run_times": {"this_calculation": ["Octopus, PBEsol ACBN0 self-consistent DFT+U ground state, unfinished (26 atoms, 32 k-points, 34×34×60 real-space grid, spin-polarised): 7.5 min on 60 vCPUs (Intel Xeon)."]}}